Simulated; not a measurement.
{"formula": "BaAg2SiTe2Se2", "space_group": "C2", "property": "effective masses", "method": {"name": "r²SCAN+rVV10 without spin–orbit coupling or phonons, as the bare bands' conductivity masses, averaged over each edge's carriers at 300 K", "program": "The DFT code and BoltzTraP2 26.3.1"}, "notes": ["A carrier's mass is the harmonic mean over directions.", "The distance to the next band is the least at one k-point, among the states within 0.1 eV of the edge.", "Coordinates of k are in the reciprocal axes of the conventional cell.", "The remaining notes are on the crystal's structure and ground state.", "r²SCAN+rVV10 puts Cu's and Ag's filled d levels too high, so such a compound's gap is typically 0.6 to 1.1 eV too narrow, and can close."], "caution": "Some of these results are doubtful; see the notes after them.", "values": {"electron_mass_mₑ": 0.44, "electron_masses_by_direction_mₑ": {"along b": 0.36, "at 10° from the normal to the ab plane": 0.44, "at 10° from a": 0.54}, "electron_density_of_states_mass_mₑ": 0.43, "effective_density_of_conduction_states_at_300_K_per_cm3": 7.1e+18, "conduction_bottom_at": "zone-boundary point k = (0, 1, 0)", "distance_to_the_next_conduction_band_eV": 1.58, "hole_mass_mₑ": 0.36, "hole_masses_by_direction_mₑ": {"at 6° from the normal to the ab plane": 0.24, "at 6° from a": 0.42, "along b": 0.57}, "hole_density_of_states_mass_mₑ": 0.38, "effective_density_of_valence_states_at_300_K_per_cm3": 5.8e+18, "valence_top_at": "zone-boundary point k = (0, 1, 0)", "distance_to_the_next_valence_band_eV": 1.21}, "structure": {"cell": {"a": 10.027, "b": 8.425, "c": 7.299, "beta": 132.49}, "sites": [["Ag", "2a", 0, 0, 0], ["Ag", "2a", 0, 0.3561, 0], ["Ba", "2b", 0, 0.6536, 0.5], ["Si", "2b", 0, 0.1374, 0.5], ["Te", "4c", 0.2028, 0.3061, 0.8869], ["Se", "4c", 0.1829, -0.0114, 0.4885]], "relaxed_in": "r²SCAN+rVV10", "starting_structure": "a calculated one from the Open Quantum Materials Database"}, "ground_state": {"method": "r²SCAN+rVV10", "program": "dft", "energy_above_hull_meV_per_atom": 39, "magnetic_order": "none"}, "notes_on_the_results": {"notes": ["The gap of these bands, 0.49 eV, is well under HSE06's with spin–orbit coupling, 0.92, so a light band's mass is probably too light."], "on_the_method": {"known_error": "These bands' gap is far from HSE06's, which our tests don't cover, and a light band's mass can then be off by a factor of two or more."}}, "run_times": {"this_property": ["r²SCAN+rVV10 single point with band energies, 6 runs (8 atoms, 105 k-points): from 15 s (bands at 161 k-points) to 31 s (bands at 320 k-points) on 16 vCPUs (AMD EPYC), summing to 2.2 min.", "BoltzTraP2, band interpolation and Boltzmann transport (8 atoms, 2 bands, 560 irreducible k-points): 34 s on 4 vCPUs (AMD EPYC).", "Together these used 38 vCPU-minutes."]}}